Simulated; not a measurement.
{"formula": "CaMnMo2O8", "space_group": "I-4m2", "property": "electric field gradients and quadrupole couplings", "method": {"name": "r²SCAN+U (U = 1.7 eV on Mn and 2.7 eV on Mo)", "program": "dft", "known_error": "In our tests on 74 crystals, none a known magnet or with a U, 83 quadrupole couplings lay typically 10% from the measured ones, but small ones can be far off, and in four salts with nearly degenerate d orbitals Fe's Mössbauer splittings were mostly 1.6 to 3 times too large."}, "notes": ["The gradients are for atoms at rest. Vzz is the tensor's principal value of largest size. A coupling is the size of eQVzz/h, for the isotope's tabulated quadrupole moment Q (Stone, IAEA, INDC(NDS)-0833, 2021). A site's number counts its element's sites in the structure's order.", "The gradients are those of the magnetic state, whose order, uneven filling of the orbitals or slight distortion can give a site a gradient or an asymmetry that the structure's symmetry forbids. Where it makes a site's atoms differ, the largest is given. An NQR line leaves out the hyperfine field of that order, which would split it.", "The remaining notes are on the crystal's structure and ground state.", "In our tests on oxides of divalent Mn or Ni, the gap in r²SCAN with a U was mostly too narrow, by up to 1.8 eV.", "r²SCAN+U can choose the wrong magnetic order, or give one to a crystal that really has none."], "structure": {"cell": {"a": 7.15, "c": 6.593}, "sites": [["Ca", "2a", 0, 0, 0], ["Mn", "2c", 0, 0.5, 0.25], ["Mo", "2b", 0, 0, 0.5], ["Mo", "2d", 0, 0.5, 0.75], ["O", "8i", 0.1978, 0, 0.6625], ["O", "8i", 0.3074, 0, 0.0839]], "relaxed_in": "r²SCAN+U (U = 1.7 eV on Mn and 2.7 eV on Mo)", "starting_structure": "a calculated one from the Alexandria database"}, "values": {"sites": {"Ca": {"Vzz_1e21_V_per_m2": 4.79, "asymmetry": 0.0, "isotope": "43Ca", "quadrupole_coupling_size_MHz": 4.73, "highest_NQR_line_MHz": 1.01}, "Mn": {"Vzz_1e21_V_per_m2": 3.97, "asymmetry": 0.0, "Vzz_axis": "along c", "isotope": "55Mn", "quadrupole_coupling_size_MHz": 31.7, "highest_NQR_line_MHz": 9.5}, "Mo1": {"Vzz_1e21_V_per_m2": -1.87, "asymmetry": 0.0, "isotope": "95Mo", "quadrupole_coupling_size_MHz": 0.993, "highest_NQR_line_MHz": 0.298}, "Mo2": {"Vzz_1e21_V_per_m2": -5.55, "asymmetry": 0.0, "isotope": "95Mo", "quadrupole_coupling_size_MHz": 2.95, "highest_NQR_line_MHz": 0.886}, "O1": {"Vzz_1e21_V_per_m2": 3.16, "asymmetry": 0.46, "isotope": "17O", "quadrupole_coupling_size_MHz": 1.96, "highest_NQR_line_MHz": 0.566}, "O2": {"Vzz_1e21_V_per_m2": 1.74, "asymmetry": 0.69, "isotope": "17O", "quadrupole_coupling_size_MHz": 1.08, "highest_NQR_line_MHz": 0.301}}}, "ground_state": {"method": "r²SCAN+U", "program": "dft", "energy_above_hull_meV_per_atom": 82, "magnetic_order": "antiferromagnetic"}, "notes_on_the_results": {"notes": ["By Löwdin's projections, Mn's d orbitals hold 5.16 electrons, and dxy + dx²−y² − (dxz + dyz)/2 − dz² is 0.00, with z along the axis of Vzz. These counts move charge from anions to cations, so they compare only between sites with like neighbours, and to about 0.03 electron. A positive imbalance makes Vzz more positive, but uneven p orbitals, which aren't counted, often outweigh it."]}, "run_times": {"this_property": ["r²SCAN+U single point with electric field gradients (24 atoms, 108 k-points, spin-polarised): 20 s on 16 vCPUs (AMD EPYC).", "r²SCAN+U single point (24 atoms, 108 k-points, spin-polarised): 22 s on 16 vCPUs (AMD EPYC).", "Together these used 11 vCPU-minutes."]}}